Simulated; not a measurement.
{"formula": "Cu12ZnGe3", "space_group": "P4/mmm", "property": "Bader charges", "method": {"name": "r²SCAN, with Bader's analysis of the density", "program": "our DFT code", "known_error": "In our tests on over 100 crystals, our DFT code's and VASP's mean charges of an element differed by 0.01 e in the median, and by about 0.3 e at most, in perchlorates, where our DFT code's match a calculation with all the electrons."}, "notes": ["Sites are numbered by element in the order of the structure's list, and are given only where an element's atoms differ by 0.05 e or more.", "A Bader charge is not an oxidation state: in a salt it's usually smaller, and in an alloy it also counts how the atoms share the space.", "Our own script averages the atoms' charges, and gives any maximum of the density on a bond between two like atoms of a non-metal or metalloid to those atoms.", "Electrons between the atoms, as in an electride, count as an atom's unless the density has a maximum there."], "values": {"mean_charges_e": {"Cu": 0.01, "Zn": 0.24, "Ge": -0.11}, "charges_of_unlike_sites_e": {"Cu1": -0.07, "Cu2": 0.04, "Cu3": 0.03, "Cu4": -0.02, "Cu5": 0.04}, "mean_basin_volumes_Å3": {"Cu": 11.7, "Zn": 11.8, "Ge": 14.8}}, "structure": {"cell": {"a": 3.659, "c": 14.642}, "sites": [["Cu", "1a", 0, 0, 0], ["Cu", "1b", 0, 0, 0.5], ["Cu", "2g", 0, 0, 0.2489], ["Cu", "4i", 0, 0.5, 0.1235], ["Cu", "4i", 0, 0.5, 0.3736], ["Zn", "1c", 0.5, 0.5, 0], ["Ge", "1d", 0.5, 0.5, 0.5], ["Ge", "2h", 0.5, 0.5, 0.2477]], "relaxed_in": "r²SCAN", "starting_structure": "a calculated one from the Alexandria database"}, "ground_state": {"method": "r²SCAN", "program": "our DFT code", "energy_above_hull_meV_per_atom": 26, "magnetic_order": "none"}, "run_times": {"this_property": ["Our DFT code, r²SCAN single point with Bader charges (16 atoms, 1,176 k-points): 33 s on 16 vCPUs (AMD EPYC)."]}}